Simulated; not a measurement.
{"film": "amorphous TiO₂", "guest": "Ge", "method": "Plane-wave PAW DFT in our DFT code, at Γ, in fixed periodic cells with one added atom of the guest. Many starts were proposed by a learned potential, and r²SCAN found every structure here, with a cutoff of 330 eV, coarse grids and a held total spin. Energies are single points at those structures, with a free spin and the program's search for lower electronic states, in r²SCAN, r²SCAN+rVV10 and PBEsol at 570 eV, and in HSE06 and DD-PBE0 at 510 eV. (The cutoffs are smooth, and the program's warnings quote their upper ends, 10% higher.) Another method may prefer another site, spin or path than r²SCAN's. DD-PBE0 is PBE0 with 1/ε∞ of exact exchange, here 0.18. A full shell with a wide gap was tested for a magnetic state only in r²SCAN. There is no spin–orbit coupling, and no thermal or zero-point term. A cell's highest filled and lowest empty Kohn–Sham levels are given where they lie at the guest, shifted for its images, which can put them outside the gap.", "cells": "The film is modelled by 6 periodic cells, with no surface, which were chosen from 8 for a low energy and a wide gap. First the learned potential PET-MAD-S 1.6 quenched them from the melt at a median rate of about 50 K/ps, with springs to keep hot anions from pairing. r²SCAN, in an earlier build of our DFT code, then aged each by keeping whichever of over 100 local disturbances lowered it, and r²SCAN+rVV10 relaxed it to zero stress. This record uses 3 of them.", "check_against_measurements": "We found no measured energy of solution or charge level to check these against. Ten ions' bonds in silica, two silicate glasses and As₂Se₃ were a mean of 3.7% from those in X-ray absorption, and mostly too long, which missed our mark of 3%. The measured ions have compensating charges nearby, which these lack, and six are in a glass of another composition.", "known_errors": "Cells scatter by a median 0.14 eV, and in 10 trials another seed's first search moved the stablest energy by a mean of 0.15 eV (each about 6% of a typical one), and at worst by 0.65 eV. In cells four times as large, 9 energies at charge +1 moved by a mean of 0.02 eV (about 1%), 16 at +2 by 0.10 eV (2%), and 10 at higher charges by 0.25 eV (5%), and at worst by 0.53 eV. About a tenth of charged sites have a potential that is centred away from the guest, and can be further off. VASP's r²SCAN, at the same structures, differed from 21 energies of solution by a mean of 0.04 eV (1.5%). A search twice as hard found a site over 0.1 eV lower for 16 of 81 charges, and ended that much higher for 3. Real films have rarer and deeper sites, and other defects, than a few small cells do, and their density may differ.", "film_alone": {"atoms_in_a_cell": {"O": 72, "Ti": 36}, "density_g_per_cm3": 3.83, "r²SCAN_permittivity_at_Γ_as_a_median_of_three_cells": {"static": 33.0, "optical": 5.44}, "gap_at_Γ_eV": {"r²SCAN": 3.01, "r²SCAN+rVV10": 3.01, "PBEsol": 2.63, "HSE06": 4.2, "DD-PBE0": 4.3}}, "definitions": "An energy of solution is that of moving one atom from its own crystal (diamond-type Ge, relaxed in each semilocal method on a dense mesh), or from the vacuum, to the lowest site found in a cell. Any electrons go to or from the middle of that method's gap. A real contact sets another Fermi level, and each eV higher adds the charge × 1 eV, so a negative energy needn't mean that the metal dissolves. A charge is the whole cell's, and needn't be the guest's oxidation state. Its images are corrected by Kumagai and Oba's scheme. Charges from 0 to +4 were tried. A learned potential relaxed over 100 starts in a cell, in its voids and its bonds, and at each charge r²SCAN relaxed the lowest few and some others. In cell 1 r²SCAN also started from low sites found there for Cr, Cu and Ti. In cell 2 r²SCAN also started from low sites found there for Mn, Cu and Pd. In cell 3 r²SCAN also started from low sites found there for Co, Mo and Pt. The guest replaces no atom, so a slow reaction with the film could end lower. A charge has values only if r²SCAN leaves no loose electron, hole or spin in the film in at least half of the cells, though the film's own bonds may take up or give a pair of electrons. A level under 0 or over the gap lies in a band. Two of the film's atoms count as bonded up to 0.33 Å over their covalent radii's sum, unless both are Si, Ge, B or P and they share two or more N, O or C neighbours. A bond is listed as broken or made only if their distance also changes by over 0.5 Å, and a metal's contacts with metals, Si or Ge aren't listed.", "stablest_charge_at_mid-gap": {"r²SCAN": "+4", "r²SCAN+rVV10": "+4", "PBEsol": "+4", "HSE06": "+4", "DD-PBE0": "+4"}, "its_mean_energy_of_solution_eV": {"from_its_crystal": {"r²SCAN": -3.32, "r²SCAN+rVV10": -3.49, "PBEsol": -3.06}, "from_the_free_atom": {"r²SCAN": -7.2, "r²SCAN+rVV10": -7.55, "PBEsol": -7.21, "HSE06": -7.51, "DD-PBE0": -7.18}}, "references'_moments_μB": {"the_free_atom": 2.0}, "mean_charge_levels_over_the_valence_edge_eV": {"r²SCAN": {"+4/+2": 2.39}, "r²SCAN+rVV10": {"+4/+2": 2.37}, "PBEsol": {"+4/+2": 2.06}, "HSE06": {"+4/+2": 3.17}, "DD-PBE0": {"+4/+2": 3.1}}, "methods_agree_on": {"the_stablest_charge": true, "the_sign_from_its_crystal": true, "the_sign_from_the_free_atom": true}, "by_charge": {"+2": {"mean_from_its_crystal_eV": {"r²SCAN": -1.54, "r²SCAN+rVV10": -1.75, "PBEsol": -1.58}, "mean_from_the_free_atom_eV": {"r²SCAN": -5.42, "r²SCAN+rVV10": -5.81, "PBEsol": -5.73, "HSE06": -5.38, "DD-PBE0": -5.27}, "r²SCAN_lowest_sites": {"cell 1": {"from_its_crystal_eV": -1.69, "charge_correction_in_that_eV": 0.11, "film's_bonds_changed": {"broken": {"Ti–O": 1}, "made": {"Ti–O": 1}}, "neighbours_Å": "O 1.92, O 1.94, O 2.00", "guest's_Bader_charge_e": 1.41, "cell's_moment_μB": 0, "highest_filled_level": {"over_the_film's_valence_edge_eV": 0.42, "share_on_the_guest": 0.37}, "atoms_within_3.6_Å_of_the_guest_xyz": "O -0.26 1.65 0.94; O -1.92 -0.21 0.16; O -0.52 1.05 -1.62; O 2.08 0.51 -1.51; O 0.44 -0.05 2.76; Ti -2.24 1.75 0.37; O 0.32 -1.54 -2.42; O -0.96 -2.68 -0.68; Ti 2.12 -1.25 -1.87; Ti 1.17 1.91 -2.30; Ti -2.55 -2.00 0.27; Ti 0.41 -3.20 0.52; O 1.96 -2.64 -0.55; O -0.97 -2.66 1.83; Ti -0.54 1.56 3.00; O 1.41 -2.49 1.99; O -2.19 0.86 2.58; Ti -1.98 0.98 -2.79; O 0.99 3.32 -0.94"}, "cell 2": {"from_its_crystal_eV": -1.74, "charge_correction_in_that_eV": 0.09, "film's_bonds_changed": {"broken": {"Ti–O": 2}, "made": {"Ti–O": 1}}, "neighbours_Å": "O 1.89, O 1.95, O 2.14", "guest's_Bader_charge_e": 1.37, "cell's_moment_μB": 0, "highest_filled_level": {"over_the_film's_valence_edge_eV": 0.32, "share_on_the_guest": 0.39}, "atoms_within_3.6_Å_of_the_guest_xyz": "O 1.79 -0.54 0.26; O 0.05 -0.21 1.93; O 0.95 1.81 0.65; O 1.36 0.75 -2.07; Ti 2.02 0.74 1.99; Ti -1.63 0.09 2.47; O -2.46 1.25 1.25; Ti 1.68 2.32 -1.17; Ti 2.88 -0.38 -1.40; O -2.05 -2.44 -0.62; O -2.67 -1.30 1.64; O -0.91 -1.48 -2.97; O 1.91 -1.81 -2.44"}, "cell 3": {"charge_correction_in_that_eV": 0.13, "film's_bonds_changed": {"made": {"Ti–O": 3}}, "neighbours_Å": "O 1.87, O 1.96, O 2.08, O 2.42, Ti 3.07, Ti 3.29", "guest's_Bader_charge_e": 1.42, "cell's_moment_μB": 0, "highest_filled_level": {"over_the_film's_valence_edge_eV": 0.68, "share_on_the_guest": 0.35}, "atoms_within_3.6_Å_of_the_guest_xyz": "O 0.46 -0.13 -1.81; O -1.50 -0.97 -0.80; O 1.50 -0.93 1.11; O -1.06 -1.54 1.53; O 0.34 -2.90 -0.25; O -1.38 2.59 0.42; O -2.83 0.67 0.80; Ti 0.66 -2.54 1.57; Ti -1.69 1.50 2.08; O 1.17 2.79 -0.55; O 0.17 1.90 2.44; Ti -1.54 -0.42 -2.65; Ti -2.93 -1.33 0.42; Ti 1.56 2.57 1.33; Ti 2.08 -0.29 -2.64; O 3.05 1.46 0.57; O -2.44 1.28 -2.11; Ti 3.11 -0.09 1.80"}}}, "+4": {"mean_from_its_crystal_eV": {"r²SCAN": -3.32, "r²SCAN+rVV10": -3.49, "PBEsol": -3.06}, "mean_from_the_free_atom_eV": {"r²SCAN": -7.2, "r²SCAN+rVV10": -7.55, "PBEsol": -7.21, "HSE06": -7.51, "DD-PBE0": -7.18}, "r²SCAN_lowest_sites": {"cell 1": {"from_its_crystal_eV": -3.15, "charge_correction_in_that_eV": 0.51, "film's_bonds_changed": {"broken": {"Ti–O": 6}, "made": {"Ti–O": 5}}, "neighbours_Å": "O 1.77, O 1.81, O 1.83, O 1.86, O 1.92", "guest's_Bader_charge_e": 2.53, "cell's_moment_μB": 0, "atoms_within_3.6_Å_of_the_guest_xyz": "O -1.18 1.21 -0.54; O 0.48 -0.98 -1.44; O -0.87 -0.49 1.54; O 1.22 1.39 -0.12; O 1.45 -0.96 0.82; Ti 2.77 0.21 -0.58; Ti -0.05 2.93 -0.57; Ti 1.59 -2.60 -0.37; Ti 0.97 -0.71 2.83; O 0.95 1.15 2.79; O -0.13 -3.18 0.23; O -0.84 1.00 -3.21; Ti -2.44 0.00 2.46; Ti -2.20 1.65 -2.14; O -0.38 3.30 1.23; O 2.34 1.08 -2.46; O -2.46 -2.56 0.26; O 3.05 -1.55 -1.04"}, "cell 2": {"from_its_crystal_eV": -3.45, "charge_correction_in_that_eV": 0.54, "film's_bonds_changed": {"broken": {"Ti–O": 4}, "made": {"Ti–O": 3}}, "neighbours_Å": "O 1.78, O 1.83, O 1.85, O 1.87, O 1.89", "guest's_Bader_charge_e": 2.53, "cell's_moment_μB": 0, "atoms_within_3.6_Å_of_the_guest_xyz": "O 0.77 -1.21 1.05; O 1.53 0.91 -0.41; O -0.47 -0.16 -1.79; O -1.73 -0.32 0.61; O -0.31 1.59 0.98; Ti -2.28 1.80 0.29; O -1.27 2.37 -1.20; Ti 1.60 2.46 0.81; O 2.10 -1.18 -2.04; Ti -1.81 1.08 -2.54; O 2.38 1.11 2.02; Ti -2.56 -1.95 0.78; Ti 2.56 -0.82 1.97; Ti 3.10 0.09 -1.27; Ti 0.68 -1.26 -3.17; O -3.21 0.91 -1.07; O -2.07 -2.83 -0.72; Ti -0.70 1.92 2.95; Ti 0.31 -3.07 1.84"}}}}, "charges_with_no_value": {"0": "In r²SCAN an electron lies in the film, away from the guest, in most or all of the cells.", "+1": "In r²SCAN an electron lies in the film, away from the guest, in most or all of the cells.", "+3": "In r²SCAN an electron lies in the film, away from the guest, in most or all of the cells."}, "run_times": ["the guest's starting places, by geometry alone, 3 runs: 12 to 13 s each on 4 vCPUs (Intel Xeon).", "relaxations with a learned potential, and not DFT, 30 runs (109 atoms): 6 to 21 s each on one shared H100.", "relaxations at each charge, in r²SCAN at the searches' cutoff, in our DFT code, 3 runs (109 atoms): 1,751 to 1,877 s each on 8 vCPUs (Intel Xeon).", "relaxations at each charge, in r²SCAN at the searches' cutoff, in our DFT code, 7 runs (109 atoms): 43 to 384 s each on 4 vCPUs (AMD EPYC 9755).", "single points in r²SCAN, then r²SCAN+rVV10, then PBEsol, with the search for lower states, in our DFT code, 9 runs (108 to 109 atoms): 77 to 176 s each on 8 vCPUs (AMD EPYC, AMD EPYC 9755).", "single points in HSE06, then DD-PBE0, with the search for lower states, in our DFT code, 3 runs (108 atoms): 14 to 15 s each on one H200.", "relaxations of the film with the guest taken out, in r²SCAN at the searches' cutoff, in our DFT code, 3 runs (108 atoms): 129 to 342 s each on 4 vCPUs (AMD EPYC 9755).", "single points in r²SCAN, with the search for lower states, in our DFT code, 3 runs (108 atoms): 75 to 176 s each on 8 vCPUs (AMD EPYC 9755).", "single points in HSE06, then DD-PBE0, with the search for lower states, in our DFT code, 6 runs (109 atoms): 15 to 20 s each on one H100.", "the free atom in r²SCAN, in our DFT code (1 atoms): 193 s on 8 vCPUs (AMD EPYC).", "the free atom in r²SCAN+rVV10, in our DFT code (1 atoms): 156 s on 8 vCPUs (AMD EPYC).", "the free atom in PBEsol, in our DFT code (1 atoms): 48 s on 8 vCPUs (AMD EPYC).", "the free atom in HSE06, in our DFT code (1 atoms): 116 s on 8 vCPUs (AMD EPYC).", "the free atom in DD-PBE0, in our DFT code (1 atoms): 116 s on 8 vCPUs (Intel Xeon).", "the guest's own crystal, relaxed in r²SCAN, in our DFT code (2 atoms): 9 s on 8 vCPUs (AMD EPYC).", "the guest's own crystal, relaxed in r²SCAN+rVV10, in our DFT code (2 atoms): 16 s on 8 vCPUs (AMD EPYC).", "the guest's own crystal, relaxed in PBEsol, in our DFT code (2 atoms): 8 s on 8 vCPUs (AMD EPYC)."]}